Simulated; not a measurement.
{"formula": "SrMg3TiN4", "space_group": "Cm", "property": "relaxed structure and formation energy", "method": {"name": "r²SCAN", "program": "dft", "known_error": "On compounds other than oxides and halides in our tests, it missed measured formation enthalpies by 0.06 eV per atom and volumes by 1.6% on average. Its competing phases and elements may have used any of our builds. Put on one zero, their energies agreed within 0.13 meV per atom in nine of ten, but about one magnetic run in fifty ended in another state."}, "notes": ["A learned potential took the relaxation's first steps, and DFT finished it. No distortion of lower symmetry was looked for, except any that an order of spins or orbitals brings, so the crystal may be unstable against one.", "The hull is built from a list of measured and predicted phases of these elements, in the same method. Most of those were relaxed by a learned potential and then loosely by DFT, which in a few left the potential's cell as it was.", "In our tests the cohesive energies of 22 transition metals missed by 0.4 eV per atom on average, and a compound carries its elements' errors in proportion.", "A label such as Mg1 counts that element's sites, in the structure's order.", "The formation energy is relative to fcc Sr (ferromagnetic in r²SCAN, unlike the real metal; the moments lower that metal by about 8 meV per Sr atom), hcp Mg, ω-Ti (lower in r²SCAN than its usual form) and N₂ molecules.", "The gap in r²SCAN is typically 20 to 30% too narrow, by our tests."], "structure": {"cell": {"a": 11.71, "b": 3.438, "c": 8.337, "beta": 134.07}, "sites": [["Sr", "2a", 0, 0, 0], ["Mg", "2a", 0.1741, 0, 0.8271], ["Mg", "2a", 0.366, 0, 0.5538], ["Mg", "2a", 0.8147, 0, 0.1869], ["Ti", "2a", 0.6309, 0, 0.4469], ["N", "2a", 0.2095, 0, 0.6151], ["N", "2a", 0.4136, 0, 0.1782], ["N", "2a", 0.5907, 0, 0.8559], ["N", "2a", 0.7439, 0, 0.3594]], "relaxed_in": "r²SCAN", "before_relaxation": {"source": "a calculated one, made by putting other elements into a structure from the Materials Project or the Crystallography Open Database and relaxing it with the learned potential PET-OMat", "space_group": "Cm", "cell": {"a": 11.786, "b": 3.476, "c": 8.384, "beta": 134.1}, "sites": [["Sr", "2a", 0, 0, 0], ["Mg", "2a", 0.1715, 0, 0.8241], ["Mg", "2a", 0.3646, 0, 0.5517], ["Mg", "2a", 0.8151, 0, 0.1866], ["Ti", "2a", 0.6293, 0, 0.444], ["N", "2a", 0.205, 0, 0.6097], ["N", "2a", 0.4121, 0, 0.1751], ["N", "2a", 0.5892, 0, 0.8547], ["N", "2a", 0.7435, 0, 0.3585]]}}, "values": {"formation_energy_eV_per_atom": -1.231, "energy_above_hull_meV_per_atom": 35, "cohesive_energy_eV_per_atom": 4.65, "band_gap_eV": 2.71, "gap_is_direct": false, "least_direct_gap_eV": 2.94, "density_g_per_cm3": 3.64, "volume_Å3_per_atom": 13.4, "magnetic_order": "none", "dimensions_of_bonding": 3, "is_polar": true, "nearest_neighbours_Å": {"Ti–N": 1.89, "Mg–N": 2.01, "Sr–N": 2.7}, "neighbours": {"Sr": "8 N at 2.70 to 3.10 Å [SrN₈ cube]", "Mg1, Mg2 and Mg3": "4 N at 2.01 to 2.24 Å [MgN₄, with angles of 87 to 124°]", "Ti": "4 N (1 at 1.89, 1 at 1.90 and 2 at 1.99 Å) [TiN₄, with angles of 100, 106, 115 and 119°]", "N1": "2 Ti at 1.99 Å, 2 Mg at 2.08 and 2.22 Å and 2 Sr at 3.10 Å", "N2 and N4": "1 Ti at 1.89 to 1.90 Å, 3 Mg at 2.10 to 2.24 Å and 2 Sr at 2.86 to 2.88 Å", "N3": "4 Mg (1 at 2.01, 2 at 2.07 and 1 at 2.10 Å) and 2 Sr at 2.70 Å"}, "shortest_distances_of_other_pairs_Å": {"Mg–Mg": 2.79, "Mg–Ti": 2.81, "Sr–Mg": 3.21, "Sr–Ti": 3.35, "Sr–Sr": 3.44, "Ti–Ti": 3.44}, "lowest_mixture_of_other_formulas": [{"formula": "Mg3N2", "space_group": "Ia-3", "share_of_atoms": 0.556, "formation_energy_eV_per_atom": -0.922, "structure_is_from": "the Materials Project"}, {"formula": "SrTiN2", "space_group": "P4/nmm", "share_of_atoms": 0.444, "formation_energy_eV_per_atom": -1.609, "structure_is_from": "the Materials Project"}], "energy_above_that_mixture_meV_per_atom": -4}, "notes_on_the_results": {"notes": ["Through its 8 N, Sr shares faces with 2 Sr, edges with 9 Mg and 3 Ti, and corners with 6 Mg and 2 Ti. Through their 4 N, Mg1 and Mg3 each share edges with 3 Sr and 2 Mg, and corners with 2 Sr, 5 Mg (Mg–N–Mg 98 to 174°) and 3 Ti. Through its 4 N, Mg2 shares edges with 3 Sr and 2 Ti, and corners with 2 Sr and 8 Mg (Mg–N–Mg 98 to 174°). Through its 4 N, Ti shares edges with 3 Sr and 2 Mg, and corners with 2 Sr, 6 Mg and 2 Ti (Ti–N–Ti 119°).", "The crystal lies 35 meV per atom above another structure of this formula, one built by analogy with a form of SrMg₃SiN₄, in space group I4_1/a. That structure has a formation energy of −1.266 eV per atom and 13.4 Å³ per atom, and is listed with 72 atoms in its primitive cell. On its own mesh of k-points, that structure's gap is 3.1 eV in r²SCAN.", "No moments survive from a start with parallel spins.", "The band gap is indirect, from a point near k = (0, 0.17, 0) to a point near k = (0.25, 0.43, −0.35). The least direct gap lies at Γ. Here k is in the reciprocal axes of the conventional cell."]}, "run_times": {"relaxation_and_ground_state": ["The learned potential PET-MAD, first guess at the structure, which DFT may not use (9 atoms): 16 s on 4 vCPUs (Intel Xeon).", "r²SCAN single point, 2 runs (9 atoms): 20 s (81 k-points, spin-polarised) and 30 s (375 k-points) on 4 vCPUs.", "r²SCAN relaxation (9 atoms, 81 k-points, 5 steps): 17 s on 4 vCPUs (AMD EPYC).", "r²SCAN single point with band energies, 3 runs (9 atoms, 81 k-points): from 6 s (bands at 15 k-points) to 10 s (bands at 156 k-points) on 4 vCPUs (AMD EPYC), summing to 24 s.", "Together these used 7.1 vCPU-minutes."]}}